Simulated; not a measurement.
{"title": "The residual resistivity of NiSi (MnP type) with Cl on sites of Si, 3.1 for each 100 of all its sites, which is 6% of its Si sites", "composition, at.%": {"Ni": 50.0, "Si": 46.9, "Cl": 3.1}, "the perfect crystal": "NiSi (MnP type), Pnma (62)", "series": ["The residual resistivity of NiSi (MnP type) with Cl on sites of Si", "The residual resistivity of NiSi (MnP type) with defects, about 3 for each 100 of all the crystal's sites", "The residual resistivity of silicides with Cl on sites of Si, about 3 for each 100 of all the crystal's sites"], "method": "The Kubo–Greenwood formula, summed by our own script on the levels and velocities of plane-wave PAW DFT in VASP 6.6.1, in r²SCAN, PBEsol and LDA, all on structures that PBEsol relaxed at 400 eV on 2×2×2 k-points. Each method has one self-consistent run on each cell, on 8 other inequivalent k-points, at 400 eV, with a Gaussian smearing of 0.1 eV and the PBE PAW datasets Si, Cl and Ni. These cells have no spin, since PBEsol, begun with parallel moments, had kept none over 0.15 μB by the end of its relaxation, though its iterations can lose weak ones. A periodic cell conducts perfectly by itself, so each one's conductivity, as a mean over directions, was summed with an added scattering rate η of 0.1 to 0.5 eV (a Lorentzian's half width), and fitted to 1/(ρ + aη) + cη. The result is the cells' mean ρ, and the extrapolation is our own. The atoms are at rest, so it leaves out phonons, as well as grain boundaries, surfaces, spin–orbit coupling and localisation beyond the cell.", "structures found by": "Three supercells of different shapes each had 96 Ni and 96 Si sites. In each, 6 random Si atoms were replaced by Cl. Each cell was shaken and relaxed on the learned potential PET-MAD, and PBEsol then relaxed its atoms and its cell. The disorder is frozen in, and wasn't annealed. We didn't calculate whether the crystal would hold so much, or would hold it in this form, so a real film may instead have other defects, clusters or a second phase.", "our tests": "We compared about 680 of our results with about 3 defects for each 100 sites, in PBEsol, with the dilute limit by another method and program, which they needn't match exactly. In hosts with ample carriers, about 530 defects with no spin gave a median of 0.99 times that limit, with four fifths between 0.78 and 1.22 times, and all between 0.3 and 2.5. Another 70 weak scatterers, whose limit is under 5 µΩ·cm, gave 0.8 to 2.3 times, and 34 that were run with spin 0.2 to 1.9. In semimetals and other hosts with few carriers, 46 gave 0.1 to 3.3 times. That leaves out the cases that we call unresolved and ten whose guests lay in another place, and no larger amount was compared. The functionals share these errors, so their spread is no bound on them.", "lab check": "This method narrowly passed its lab check on crystals. r²SCAN (or PBEsol, for three with moments) was off by a factor of 1.32 on average, where our limit for passing is 1.35, against the measured residual resistivities of 21 crystals with 2 to 26% of vacancies or solutes. It gave 0.6 to 1.3 times the measured value, but 3.5 times for one nitride whose perfect crystal is unstable. It put in the right order all ten pairs that differ only in amount, and whose measured values differ by over 20%. None had interstitials or exchanged atoms, and none was of NiAl, TiN, Ru, Mo, Rh or Ir.", "results": {"r²SCAN": {"the residual resistivity, in µΩ·cm": 84.7, "the same from each cell alone, µΩ·cm": [94.5, 85.0, 74.6], "the same from η of 0.2 to 0.6 eV, µΩ·cm": 87.4, "the same for the perfect crystal, which should give zero, µΩ·cm": 0.9, "states at the Fermi level, per eV and atom": 0.3, "the perfect crystal's states there": 0.26}, "PBEsol": {"the residual resistivity, in µΩ·cm": 80.2, "the same from each cell alone, µΩ·cm": [86.4, 81.5, 72.7], "the same from η of 0.2 to 0.6 eV, µΩ·cm": 82.7, "the same for the perfect crystal, which should give zero, µΩ·cm": 1.0, "states at the Fermi level, per eV and atom": 0.33, "the perfect crystal's states there": 0.27}, "LDA": {"the residual resistivity, in µΩ·cm": 79.6, "the same from each cell alone, µΩ·cm": [85.3, 80.9, 72.6], "the same from η of 0.2 to 0.6 eV, µΩ·cm": 82.1, "the same for the perfect crystal, which should give zero, µΩ·cm": 0.9, "states at the Fermi level, per eV and atom": 0.33, "the perfect crystal's states there": 0.27}}, "the methods' range, as % of their mean": 6, "the resistivity over the number of defects for each 100 of all the sites, µΩ·cm": {"r²SCAN": 27, "PBEsol": 26, "LDA": 25}, "each element's rough share of the states at the Fermi level within the atoms' spheres, in r²SCAN, %": {"Ni": 80, "Si": 17, "Cl": 3}, "the relaxed cells, in PBEsol": {"density, g/cm³": 6.03, "the perfect crystal's density, g/cm³": 6.09, "swelling over the perfect crystal with as many sites, % by volume (unsure by 0.5 points or more)": 1.5, "the largest principal strain of any cell against the perfect crystal, at equal volumes, % (unsure by up to 2 points)": 0.9, "rms move of the atoms from their sites, Å": 0.08, "shortest and typical distance from an atom of the first element to the nearest of the second, Å": {"Cl–Cl": [2.95, 4.61], "Cl–Si": [2.79, 2.88], "Cl–Ni": [2.2, 2.23], "Si–Si": [2.55, 2.64], "Si–Ni": [2.21, 2.27], "Ni–Ni": [2.5, 2.63]}}, "the first cell": {"vectors, Å": [[-0.008, 6.618, -11.249], [-10.321, -6.637, -5.643], [-10.3, 6.623, 5.621]], "atoms, Å": [["Si", -14.55, 0.81, -5.2], ["Si", -13.81, 2.46, -2.44], ["Si", -11.22, 2.45, -0.44], ["Si", -11.96, 0.8, -3.29], ["Si", -14.53, 0.84, 0.4], ["Si", -13.83, 9.07, -7.96], ["Si", -11.24, 9.1, -6.09], ["Si", -11.93, 7.41, -8.87], ["Si", -14.53, 4.1, -10.86], ["Si", -13.77, 5.79, -7.98], ["Si", -11.23, 5.82, -6.09], ["Si", -11.97, 4.14, -8.9], ["Si", -14.51, 4.12, -5.13], ["Si", -13.79, 5.78, -2.4], ["Si", -11.25, 5.83, -0.43], ["Si", -11.94, 4.13, -3.34], ["Si", -3.54, -0.82, -2.32], ["Si", -11.26, 12.42, -6.09], ["Si", -11.95, 4.14, 2.38], ["Si", -14.53, 7.44, -5.13], ["Si", -3.52, 2.48, -7.96], ["Si", -11.26, 9.07, -0.44], ["Si", -11.96, 7.44, -3.26], ["Si", -9.38, -2.48, -5.18], ["Si", -8.62, -0.84, -2.36], ["Si", -6.11, 5.74, -11.73], ["Si", -6.82, -2.52, -3.29], ["Si", -9.41, 0.81, -10.86], ["Si", -6.08, 2.49, -6.1], ["Si", -6.77, 0.78, -8.93], ["Si", -9.37, 0.78, -5.23], ["Si", -6.11, 2.51, -0.47], ["Si", -6.76, 0.79, -3.29], ["Si", -9.34, 0.8, 0.47], ["Si", -8.69, 9.14, -8.0], ["Si", -6.1, 9.11, -6.05], ["Si", -9.42, 4.1, -10.87], ["Si", -8.69, 5.75, -7.99], ["Si", -6.05, 5.83, -6.02], ["Si", -6.77, 4.16, -8.89], ["Si", -9.36, 4.17, -5.22], ["Si", -8.65, 5.83, -2.34], ["Si", -6.08, 5.83, -0.46], ["Si", -6.77, 4.18, -3.29], ["Si", -9.35, 4.18, 0.46], ["Si", -8.65, 5.79, 3.28], ["Si", -16.44, 5.78, -11.79], ["Si", -6.82, 4.15, 2.34], ["Si", -9.36, 7.44, -5.17], ["Si", -8.7, 9.06, -2.35], ["Si", -16.4, 2.48, -6.06], ["Si", -6.82, 7.47, -3.27], ["Si", -9.39, 7.44, 0.46], ["Si", -18.98, 2.47, -2.36], ["Si", -16.44, 2.44, -0.48], ["Si", -17.13, 0.82, -3.26], ["Si", -9.4, 10.75, -5.18], ["Si", -19.14, 5.74, -7.92], ["Si", -16.4, 5.77, -5.99], ["Si", -4.26, 0.83, -5.14], ["Si", -3.52, 2.49, -2.35], ["Si", -11.25, -4.14, -6.11], ["Si", -1.65, 0.86, -3.24], ["Si", -4.21, 0.84, 0.45], ["Si", -13.8, 2.49, -13.63], ["Si", -11.28, 2.49, -11.79], ["Si", -11.98, 0.82, -14.57], ["Si", -4.23, 4.1, -10.81], ["Si", -3.49, 5.78, -7.98], ["Si", -11.25, -0.86, -11.76], ["Si", -1.68, 4.12, -8.89], ["Si", -4.24, 4.14, -5.15], ["Si", -13.82, -0.84, -8.0], ["Si", -11.25, -0.88, -6.08], ["Si", -11.96, -2.5, -8.91], ["Si", -14.55, -2.46, -5.21], ["Si", -13.83, -0.82, -2.37], ["Si", -11.26, 5.78, -11.7], ["Si", -11.97, -2.47, -3.31], ["Si", -14.49, 0.81, -10.79], ["Si", -13.81, 2.47, -7.98], ["Si", -11.27, 2.45, -6.14], ["Si", -12.0, 0.79, -8.93], ["Si", -9.42, -5.8, -5.18], ["Si", -8.74, 2.5, -13.61], ["Si", -6.09, 2.45, -11.68], ["Si", -9.41, -2.51, -10.78], ["Si", -8.67, -0.84, -7.98], ["Si", -6.13, -0.83, -6.11], ["Si", -17.13, 4.12, -3.31], ["Cl", -14.26, 4.15, 0.43], ["Cl", -8.9, 2.46, -8.01], ["Cl", -8.9, 2.49, -2.39], ["Cl", -6.56, 7.45, -8.9], ["Cl", -16.93, 4.21, -8.9], ["Cl", -16.98, 7.33, -8.89], ["Ni", -15.42, 0.84, -1.79], ["Ni", -12.93, 2.44, -4.6], ["Ni", -10.38, 2.46, -4.04], ["Ni", -12.84, 0.85, -1.1], ["Ni", -15.39, 7.39, -7.26], ["Ni", -12.89, 2.38, 1.12], ["Ni", -10.36, 2.5, 1.74], ["Ni", -12.83, 7.45, -6.67], ["Ni", -15.38, 4.15, -7.26], ["Ni", -12.94, 5.79, -10.2], ["Ni", -10.35, 5.76, -9.51], ["Ni", -12.84, 4.11, -6.69], ["Ni", -15.47, 4.11, -1.81], ["Ni", -12.92, 5.81, -4.59], ["Ni", -10.34, 5.79, -3.88], ["Ni", -12.77, 4.09, -1.22], ["Ni", -5.13, 4.1, -13.02], ["Ni", -12.91, 5.88, 1.13], ["Ni", -10.35, 5.78, 1.76], ["Ni", -12.84, 10.74, -6.68], ["Ni", -5.11, 0.8, -7.37], ["Ni", -12.93, 9.09, -4.57], ["Ni", -10.37, 9.09, -3.89], ["Ni", -12.87, 7.43, -1.06], ["Ni", -10.29, 4.17, -13.04], ["Ni", -7.78, -0.84, -4.56], ["Ni", -5.26, -0.82, -3.85], ["Ni", -7.69, 4.07, -12.35], ["Ni", -10.33, 0.7, -7.38], ["Ni", -7.75, 2.49, -10.21], ["Ni", -5.22, 2.48, -9.47], ["Ni", -7.63, 0.78, -6.7], ["Ni", -10.29, 0.72, -1.72], ["Ni", -7.74, 2.48, -4.61], ["Ni", -5.23, 2.49, -3.86], ["Ni", -7.61, 0.76, -1.02], ["Ni", -10.23, 7.47, -7.39], ["Ni", -7.84, 2.56, 1.0], ["Ni", -5.16, 2.58, 1.7], ["Ni", -7.72, 7.43, -6.71], ["Ni", -10.31, 4.21, -7.35], ["Ni", -7.86, 5.63, -10.24], ["Ni", -5.16, 5.71, -9.57], ["Ni", -7.58, 4.27, -6.64], ["Ni", -10.29, 4.23, -1.69], ["Ni", -7.78, 5.8, -4.53], ["Ni", -5.19, 5.81, -3.85], ["Ni", -7.62, 4.25, -1.04], ["Ni", -10.27, 10.77, -7.37], ["Ni", -7.77, 5.83, 1.08], ["Ni", -15.52, -0.83, -3.9], ["Ni", -7.69, 10.73, -6.69], ["Ni", -10.28, 7.45, -1.75], ["Ni", -7.85, 9.07, -4.58], ["Ni", -15.48, 2.4, -9.55], ["Ni", -7.68, 7.48, -1.05], ["Ni", -10.26, 7.44, 3.88], ["Ni", -18.11, 2.45, -4.56], ["Ni", -15.53, 2.45, -3.89], ["Ni", -18.02, 0.82, -1.07], ["Ni", -10.28, 10.68, -1.75], ["Ni", -18.24, 5.77, -10.28], ["Ni", -15.42, 5.77, -9.61], ["Ni", -18.07, 4.12, -6.66], ["Ni", -5.11, 0.85, -1.73], ["Ni", -2.65, 2.49, -4.55], ["Ni", -10.37, -4.17, -9.5], ["Ni", -2.54, 0.85, -1.06], ["Ni", -5.05, 7.48, -7.26], ["Ni", -12.94, -4.13, -4.59], ["Ni", -10.37, -4.13, -3.9], ["Ni", -12.84, 0.81, -12.35], ["Ni", -5.1, 4.16, -7.36], ["Ni", -2.63, 5.79, -10.19], ["Ni", -10.4, -0.86, -15.15], ["Ni", -2.54, 4.12, -6.67], ["Ni", -5.11, 4.16, -1.76], ["Ni", -12.93, -0.87, -10.22], ["Ni", -10.37, -0.83, -9.54], ["Ni", -12.86, -2.49, -6.71], ["Ni", -15.43, 4.11, -13.04], ["Ni", -12.95, -0.84, -4.59], ["Ni", -10.34, -0.82, -3.88], ["Ni", -12.85, 4.15, -12.35], ["Ni", -15.43, 0.84, -7.4], ["Ni", -12.94, 2.5, -10.2], ["Ni", -10.43, 2.45, -9.65], ["Ni", -12.85, 0.8, -6.71], ["Ni", -10.29, 0.83, -13.05], ["Ni", -7.85, -4.11, -4.61], ["Ni", -15.52, 2.46, 1.74], ["Ni", -7.75, 0.76, -12.33], ["Ni", -10.27, -2.5, -7.4], ["Ni", -7.82, -0.83, -10.18], ["Ni", -15.5, 5.77, -3.85], ["Ni", -7.68, -2.5, -6.71]]}, "run_times": ["relaxations with the learned potential PET-MAD, and not DFT, 4 runs (192 atoms): 35 to 51 s each on 4 vCPUs (AMD EPYC).", "PBEsol test for moments, in VASP, 4 runs (192 atoms): 892 to 1,542 s each on 32 vCPUs (AMD EPYC, Intel Xeon).", "PBEsol relaxation, in VASP, 4 runs (192 atoms): 1,299 to 3,969 s each on 32 vCPUs (AMD EPYC, Intel Xeon).", "r²SCAN single point with optical matrix elements, in VASP, 6 runs (192 atoms): 1,381 to 3,562 s each on 32 vCPUs (AMD EPYC, Intel Xeon).", "PBEsol single point with optical matrix elements, in VASP, 6 runs (192 atoms): 1,241 to 1,978 s each on 32 vCPUs (AMD EPYC).", "LDA single point with optical matrix elements, in VASP, 6 runs (192 atoms): 884 to 2,077 s each on 32 vCPUs (AMD EPYC, Intel Xeon)."]}